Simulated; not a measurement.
{"series": "The ions of TaIₙ, in the gas", "what_changes": "the number of I ligands, n", "about": "These values are gathered from the members' own records, and the series may have further members that aren't given here. A pair of members is compared in the methods that have both. The methods disagree on it if two put it in opposite orders, each by more than any stated margin, and it's otherwise too close to tell if one is within that margin. Signs are counted likewise. A percentage is null where the mean size is within the margin. Agreement between methods doesn't show that they're right.", "quantities": [{"quantity": "the vertical ionisation energy, in eV", "methods_and_checks": ["Single points in PySCF, in a triple-zeta basis with diffuse functions (quadruple zeta for CCSD(T)), on ωB97X-D3(BJ) structures, with a shared spin–orbit shift and, unless the value is vertical, zero-point energy. A member may never have been made. The check that follows covers only the members that are marked as within it. On 24 measured vertical ionisation energies of transition metals' compounds (d⁰ and d¹⁰ halides and oxides, metallocenes and two carbonyls), ωB97M-V is off by a mean of 0.22 eV (2.3%), which passes the limit of 5% that was set beforehand, as do its trends."], "members": [{"member": "TaI", "note": "The methods disagree on the spin of TaI: the triplet is lower in ωB97M-V, by up to 0.12 eV. The relaxed TaI is taken as the quintet in every method.", "ωB97M-V": 7.01, "PBE0-D3(BJ)": 7.04, "r²SCAN-D4": 7.0, "B2GP-PLYP-D3(BJ)": 6.87, "CCSD(T)": 6.91}, {"member": "TaI2", "note": "The doublet of TaI2 lies too close to its quartet to be sure of its spin.", "ωB97M-V": 7.62, "PBE0-D3(BJ)": 7.55, "r²SCAN-D4": 7.47, "B2GP-PLYP-D3(BJ)": 7.4, "CCSD(T)": 7.49}, {"member": "TaI3", "note": "The singlet of TaI3 lies too close to its triplet to be sure of its spin.", "ωB97M-V": 7.26, "PBE0-D3(BJ)": 7.08, "r²SCAN-D4": 6.96, "B2GP-PLYP-D3(BJ)": 6.83, "CCSD(T)": 6.93}, {"member": "TaI4", "note": "ωB97M-V is 0.41 eV from CCSD(T) for this value, so the main value is unsure.", "ωB97M-V": 6.94, "PBE0-D3(BJ)": 6.67, "r²SCAN-D4": 6.53, "B2GP-PLYP-D3(BJ)": 6.35, "CCSD(T)": 6.53}, {"member": "TaI5", "note": "The spin–orbit shift, which is only rough for a transition metal's ions, is 0.30 eV for this value.", "ωB97M-V": 8.75, "PBE0-D3(BJ)": 8.38, "r²SCAN-D4": 8.18, "B2GP-PLYP-D3(BJ)": 8.51, "CCSD(T)": 8.56}], "agreement": {"margin": 0.05, "all methods": {"on_each_member's_sign": {"agree": 5, "disagree": 0}, "on_each_pair's_order": {"agree": 9, "disagree": 0, "too_close_to_tell": 1}}, "PBE0-D3(BJ) against ωB97M-V": {"on_each_member's_sign": {"agree": 5, "disagree": 0}, "on_each_pair's_order": {"agree": 9, "disagree": 0, "too_close_to_tell": 1}, "mean_difference": -0.172, "mean_absolute_difference_as_percent_of_the_mean_size": 2.4, "mean_absolute_difference_in_changes_between_members_as_percent_of_their_mean_size": 23.6}, "r²SCAN-D4 against ωB97M-V": {"on_each_member's_sign": {"agree": 5, "disagree": 0}, "on_each_pair's_order": {"agree": 9, "disagree": 0, "too_close_to_tell": 1}, "mean_difference": -0.288, "mean_absolute_difference_as_percent_of_the_mean_size": 3.8, "mean_absolute_difference_in_changes_between_members_as_percent_of_their_mean_size": 32.6}, "B2GP-PLYP-D3(BJ) against ωB97M-V": {"on_each_member's_sign": {"agree": 5, "disagree": 0}, "on_each_pair's_order": {"agree": 9, "disagree": 0, "too_close_to_tell": 1}, "mean_difference": -0.324, "mean_absolute_difference_as_percent_of_the_mean_size": 4.3, "mean_absolute_difference_in_changes_between_members_as_percent_of_their_mean_size": 26.2}, "CCSD(T) against ωB97M-V": {"on_each_member's_sign": {"agree": 5, "disagree": 0}, "on_each_pair's_order": {"agree": 9, "disagree": 0, "too_close_to_tell": 1}, "mean_difference": -0.232, "mean_absolute_difference_as_percent_of_the_mean_size": 3.1, "mean_absolute_difference_in_changes_between_members_as_percent_of_their_mean_size": 19.4}}}, {"quantity": "the adiabatic ionisation energy, in eV", "methods_and_checks": ["Single points in PySCF, in a triple-zeta basis with diffuse functions (quadruple zeta for CCSD(T)), on ωB97X-D3(BJ) structures, with a shared spin–orbit shift and, unless the value is vertical, zero-point energy. A member may never have been made. Each ion has the lowest form that any start reached. Other isomers weren't searched for, and may lie lower. The check that follows covers only the members that are marked as within it. On 23 measured adiabatic ionisation energies of transition metals' compounds (small oxides, carbonyls, Cp compounds and three monofluorides), ωB97M-V is off by a mean of 0.22 eV (2.9%), which passes the limit of 5% that was set beforehand, as do its trends."], "members": [{"member": "TaI", "note": "The methods disagree on the spin of TaI: the triplet is lower in ωB97M-V, by up to 0.12 eV. The relaxed TaI is taken as the quintet in every method.", "ωB97M-V": 6.95, "PBE0-D3(BJ)": 6.97, "r²SCAN-D4": 6.95, "B2GP-PLYP-D3(BJ)": 6.81, "CCSD(T)": 6.86}, {"member": "TaI2", "note": "The doublet of TaI2 lies too close to its quartet to be sure of its spin.", "ωB97M-V": 7.39, "PBE0-D3(BJ)": 7.33, "r²SCAN-D4": 7.27, "B2GP-PLYP-D3(BJ)": 7.2, "CCSD(T)": 7.37}, {"member": "TaI3", "note": "The singlet of TaI3 lies too close to its triplet to be sure of its spin.", "ωB97M-V": 7.16, "PBE0-D3(BJ)": 6.99, "r²SCAN-D4": 6.91, "B2GP-PLYP-D3(BJ)": 6.78, "CCSD(T)": 6.91}, {"member": "TaI4", "ωB97M-V": 6.88, "PBE0-D3(BJ)": 6.64, "r²SCAN-D4": 6.55, "B2GP-PLYP-D3(BJ)": 6.37, "CCSD(T)": 6.59}, {"member": "TaI5", "note": "TaI5⁺ has 1 new I–I contact at a bonding distance (3.02 Å). So this value isn't comparable with an intact ion's.", "ωB97M-V": 8.25, "PBE0-D3(BJ)": 8.09, "r²SCAN-D4": 8.07, "B2GP-PLYP-D3(BJ)": 8.09, "CCSD(T)": 8.17}], "agreement": {"margin": 0.05, "all methods": {"on_each_member's_sign": {"agree": 5, "disagree": 0}, "on_each_pair's_order": {"agree": 9, "disagree": 0, "too_close_to_tell": 1}}, "PBE0-D3(BJ) against ωB97M-V": {"on_each_member's_sign": {"agree": 5, "disagree": 0}, "on_each_pair's_order": {"agree": 9, "disagree": 0, "too_close_to_tell": 1}, "mean_difference": -0.122, "mean_absolute_difference_as_percent_of_the_mean_size": 1.8, "mean_absolute_difference_in_changes_between_members_as_percent_of_their_mean_size": 19.8}, "r²SCAN-D4 against ωB97M-V": {"on_each_member's_sign": {"agree": 5, "disagree": 0}, "on_each_pair's_order": {"agree": 9, "disagree": 0, "too_close_to_tell": 1}, "mean_difference": -0.176, "mean_absolute_difference_as_percent_of_the_mean_size": 2.4, "mean_absolute_difference_in_changes_between_members_as_percent_of_their_mean_size": 24.8}, "B2GP-PLYP-D3(BJ) against ωB97M-V": {"on_each_member's_sign": {"agree": 5, "disagree": 0}, "on_each_pair's_order": {"agree": 9, "disagree": 0, "too_close_to_tell": 1}, "mean_difference": -0.276, "mean_absolute_difference_as_percent_of_the_mean_size": 3.8, "mean_absolute_difference_in_changes_between_members_as_percent_of_their_mean_size": 30.2}, "CCSD(T) against ωB97M-V": {"on_each_member's_sign": {"agree": 5, "disagree": 0}, "on_each_pair's_order": {"agree": 9, "disagree": 0, "too_close_to_tell": 1}, "mean_difference": -0.146, "mean_absolute_difference_as_percent_of_the_mean_size": 2.0, "mean_absolute_difference_in_changes_between_members_as_percent_of_their_mean_size": 22.3}}}, {"quantity": "the adiabatic electron affinity, in eV", "methods_and_checks": ["Single points in PySCF, in a triple-zeta basis with diffuse functions (quadruple zeta for CCSD(T)), on ωB97X-D3(BJ) structures, with a shared spin–orbit shift and, unless the value is vertical, zero-point energy. A member may never have been made. Each ion has the lowest form that any start reached. Other isomers weren't searched for, and may lie lower. The check that follows covers only the members that are marked as within it. On 36 measured adiabatic electron affinities of transition metals' compounds (mostly oxides and carbonyls, with only two halides), ωB97M-V is off by a mean of 0.20 eV (9.8%), which passes the limit of 12% that was set beforehand, as do its trends."], "members": [{"member": "TaI", "note": "The methods disagree on the spin of TaI: the triplet is lower in ωB97M-V, by up to 0.12 eV. The relaxed TaI is taken as the quintet in every method. The spin–orbit shift, which is only rough for a transition metal's ions, is 0.21 eV for this value.", "ωB97M-V": 1.93, "PBE0-D3(BJ)": 1.57, "r²SCAN-D4": 1.5, "B2GP-PLYP-D3(BJ)": 1.8, "CCSD(T)": 1.9}, {"member": "TaI2", "note": "The methods disagree on the spin of TaI2⁻: the quintet is lower in PBE0-D3(BJ) and r²SCAN-D4, by up to 0.16 eV. The relaxed TaI2⁻ is taken as the triplet in every method. The doublet of TaI2 lies too close to its quartet to be sure of its spin.", "ωB97M-V": 2.05, "PBE0-D3(BJ)": 1.65, "r²SCAN-D4": 1.54, "B2GP-PLYP-D3(BJ)": 1.84, "CCSD(T)": 1.88}, {"member": "TaI3", "note": "The singlet of TaI3 lies too close to its triplet to be sure of its spin.", "ωB97M-V": 2.03, "PBE0-D3(BJ)": 1.96, "r²SCAN-D4": 1.9, "B2GP-PLYP-D3(BJ)": 1.81, "CCSD(T)": 1.94}, {"member": "TaI4", "ωB97M-V": 2.62, "PBE0-D3(BJ)": 2.4, "r²SCAN-D4": 2.37, "B2GP-PLYP-D3(BJ)": 2.22, "CCSD(T)": 2.41}, {"member": "TaI5", "note": "In CCSD(T) the adiabatic affinity is above the vertical detachment energy, by up to 0.12 eV in electronic energy, which a method's own lowest structures and states couldn't give. These are single points on ωB97X-D3(BJ)'s, so at least one of the two values is poor there.", "ωB97M-V": 3.35, "PBE0-D3(BJ)": 3.0, "r²SCAN-D4": 2.88, "B2GP-PLYP-D3(BJ)": 2.8, "CCSD(T)": 3.08}], "agreement": {"margin": 0.05, "all methods": {"on_each_member's_sign": {"agree": 5, "disagree": 0}, "on_each_pair's_order": {"agree": 7, "disagree": 0, "too_close_to_tell": 3}}, "PBE0-D3(BJ) against ωB97M-V": {"on_each_member's_sign": {"agree": 5, "disagree": 0}, "on_each_pair's_order": {"agree": 9, "disagree": 0, "too_close_to_tell": 1}, "mean_difference": -0.28, "mean_absolute_difference_as_percent_of_the_mean_size": 11.7, "mean_absolute_difference_in_changes_between_members_as_percent_of_their_mean_size": 23.3}, "r²SCAN-D4 against ωB97M-V": {"on_each_member's_sign": {"agree": 5, "disagree": 0}, "on_each_pair's_order": {"agree": 8, "disagree": 0, "too_close_to_tell": 2}, "mean_difference": -0.358, "mean_absolute_difference_as_percent_of_the_mean_size": 14.9, "mean_absolute_difference_in_changes_between_members_as_percent_of_their_mean_size": 28.6}, "B2GP-PLYP-D3(BJ) against ωB97M-V": {"on_each_member's_sign": {"agree": 5, "disagree": 0}, "on_each_pair's_order": {"agree": 7, "disagree": 0, "too_close_to_tell": 3}, "mean_difference": -0.302, "mean_absolute_difference_as_percent_of_the_mean_size": 12.6, "mean_absolute_difference_in_changes_between_members_as_percent_of_their_mean_size": 30.0}, "CCSD(T) against ωB97M-V": {"on_each_member's_sign": {"agree": 5, "disagree": 0}, "on_each_pair's_order": {"agree": 7, "disagree": 0, "too_close_to_tell": 3}, "mean_difference": -0.154, "mean_absolute_difference_as_percent_of_the_mean_size": 6.4, "mean_absolute_difference_in_changes_between_members_as_percent_of_their_mean_size": 17.5}}}, {"quantity": "the peak of the total cross section for ionisation by electrons, in Å²", "methods_and_checks": ["The binary-encounter-Bethe (BEB) model, on PySCF's Hartree–Fock orbitals with its threshold moved to DFT's ionisation energy, or on G₀W₀'s levels from ωB97X-D3(BJ). Both have core potentials beyond Ne. On 1 measured peak cross section of a transition metal's compound, BEB on Hartree–Fock's levels is off by 0.30 Å² (2.0%), but that is too few to judge."], "members": [{"member": "TaI", "note": "The methods disagree on the spin of TaI: the triplet is lower in ωB97M-V, by up to 0.12 eV. The relaxed TaI is taken as the quintet in every method.", "BEB on Hartree–Fock's levels": 11.9, "BEB on G₀W₀'s levels": 13.3}, {"member": "TaI2", "note": "The doublet of TaI2 lies too close to its quartet to be sure of its spin.", "BEB on Hartree–Fock's levels": 16.0, "BEB on G₀W₀'s levels": 17.2}, {"member": "TaI3", "note": "The singlet of TaI3 lies too close to its triplet to be sure of its spin.", "BEB on Hartree–Fock's levels": 19.8, "BEB on G₀W₀'s levels": 22.2}, {"member": "TaI4", "BEB on Hartree–Fock's levels": 24.3, "BEB on G₀W₀'s levels": 27.6}, {"member": "TaI5", "BEB on Hartree–Fock's levels": 29.7, "BEB on G₀W₀'s levels": 33.6}], "agreement": {"BEB on G₀W₀'s levels against BEB on Hartree–Fock's levels": {"on_each_member's_sign": {"agree": 5, "disagree": 0}, "on_each_pair's_order": {"agree": 10, "disagree": 0}, "mean_difference": 2.44, "mean_absolute_difference_as_percent_of_the_mean_size": 12.0, "mean_absolute_difference_in_changes_between_members_as_percent_of_their_mean_size": 16.6}}}, {"quantity": "the mean static electronic polarisability, in Å³", "methods_and_checks": ["ωB97M-V without its VV10 term, in PySCF, with all electrons in x2c-TZVPPall and diffuse functions. The polarisability is the electronic part alone, from the dipole in small static fields. The check that follows covers only the members that are marked as within it. On 16 measured polarisabilities (of hydrides, halides, three metallocenes and OsO4), ωB97M-V is off by a mean of 0.31 Å³ (3.6%), which passes the limit of 6% that was set beforehand, as do its trends."], "members": [{"member": "TaI", "note": "The methods disagree on the spin of TaI: the triplet is lower in ωB97M-V, by up to 0.12 eV. The relaxed TaI is taken as the quintet in every method.", "ωB97M-V": 16.0}, {"member": "TaI2", "note": "The doublet of TaI2 lies too close to its quartet to be sure of its spin.", "ωB97M-V": 17.4}, {"member": "TaI3", "note": "The singlet of TaI3 lies too close to its triplet to be sure of its spin.", "ωB97M-V": 24.9}, {"member": "TaI4", "ωB97M-V": 28.5}, {"member": "TaI5", "ωB97M-V": 34.1}]}]}